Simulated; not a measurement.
{"material": "amorphous SiO₂/largely crystalline HfO₂ with an oxide layer of 50% In and 50% Ti", "family": "dipole layers between amorphous silica and largely crystalline hafnia", "design": {"dopant": "In", "codopant": "Ti", "share": 50}, "added_cations_1e14_per_cm2": {"In": 3.63, "Ti": 3.63}, "method": "Learned potentials made this structure. NEP89 quenched the two films, and PET-MAD relaxed them, and then, with every mass set to 25 u, melted the middle of the stack at 5000 K, held it at 3200 K for 4.5 ps, cooled it to 1400 K in 9 ps and then to 100 K, and relaxed it. r²SCAN at 500 eV (PAW, Γ point, dipole correction) then relaxed it for up to 12 steps, towards 0.12 eV/Å. Atoms tagged 0 stayed where the potentials put them, and those tagged 2 moved as one body. The undoped stacks' and crystalline oxides' values were calculated beforehand in the DFT code, with the same PAW files. A threshold shift is the vacuum step of a blank, which is the same stack with a layer of HfO₂, less this stack's.", "check_against_measurements": "This method missed its check: for six elements, differences between mean shifts were 0.32 V off, where 0.25 was allowed and predicting no change gives 0.44. That supports a large change's direction, and not its size. The other quantities are unchecked. No measured shift was compared for In. Measured with Ti alone, in other stacks: about +0.25 V for 1 nm of its oxide (Maeng et al., Applied Physics Letters 96, 082905, 2010).", "limits": "There is no silicon channel, gate metal or fixed charge, and the layer was put at the interface by hand. The potentials have no explicit long-range electrostatics. PET-MAD's energies favour large dipoles more than r²SCAN's do, so it probably exaggerates differences between layers. The slab's free faces can set its gap. The melt's height is fixed by an assumed volume for each oxide, which the added thickness mostly repeats.", "note": "This is one small glass. Its step scatters from glass to glass by 0.6 to 1.2 V, depending on the layer, so only the mean of many is a prediction. A state's shares are as the DFT code divides it among the atoms, and another division would give other shares.", "zero_of_the_shifts": "The blank only adds HfO₂ to HfO₂, which should shift nothing, yet its vacuum step lies 0.26 ± 0.05 V from that of the stack with no layer, for an unknown cause. So the zero of these shifts is unsure by about that much, and those from the blank were mostly more negative than the measured ones. This layer's mean shift is negative from the blank and positive from the stack with no layer, so the calculation doesn't show which way it moves a threshold.", "threshold_shift_of_all_cells_V": {"mean": -0.048, "standard_error": 0.059, "cells": 126, "mean_from_the_stack_with_no_layer": 0.223}, "r2SCAN": {"vacuum_step_hafnia_less_silica_eV": -0.444, "slab_gap_eV": 2.855, "highest_filled_state_shares": {"O": 0.95, "Si": 0.0, "Hf": 0.05, "In": 0.0, "Ti": 0.0}, "lowest_empty_state_shares": {"O": 0.27, "Si": 0.02, "Hf": 0.03, "In": 0.1, "Ti": 0.58}, "threshold_shift_V": -1.115, "largest_force_left_eV_per_angstrom": 0.097, "dopants": {"In": {"effective_coordination_number": 4.45, "oxygen_bond_angstrom": 2.113, "share_of_its_oxygens_on_Si": 0.56, "share_of_its_oxygens_on_Hf": 0.5}, "Ti": {"effective_coordination_number": 4.3, "oxygen_bond_angstrom": 1.864, "share_of_its_oxygens_on_Si": 0.25, "share_of_its_oxygens_on_Hf": 0.56}}, "Si_O_Si_bridges": 41, "oxygens_on_one_Si": 14, "O_O_bonds": 0}, "structure_from_the_learned_potentials": {"cell_angstrom": [10.5, 10.5, 29.0], "elements": "O O Si O O O O Si Si O O Si O O O Si O O Si Si Si O O Si O O O Si O O Si Si O O O O O Si Si O O O Si Si O O Si O O Si O O O O O O O O O Si O Si Si O O O O Si Si O O Si O Hf O Hf O Hf Hf O O Hf Hf O O O O Hf O O O O O O O Hf O Hf O Hf O Hf O O Hf O O Hf O O O Hf O Hf O O O O O Hf O O O Hf O O O O Hf Hf O Hf Hf Hf O O O Hf O O O O O Hf O In O In O O O Ti O In Ti O O O In Ti O O O O Ti O", "tags": "0111010001010011100100100000110011000100101011101110101000011010111101111122111211212222112221121111121221112222222211111211121212211212222112221111111111111111111111", "positions_angstrom": [[2.293, 9.936, 7.237], [7.959, 0.574, 9.852], [2.219, 2.22, 14.967], [2.735, 5.281, 10.911], [10.026, 10.475, 7.442], [0.84, 5.91, 12.534], [7.614, 9.796, 6.134], [3.198, 8.731, 6.643], [0.568, 2.601, 8.71], [4.448, 1.393, 12.734], [9.346, 1.275, 5.345], [4.317, 0.041, 11.857], [1.461, 1.271, 8.718], [9.196, 4.045, 5.477], [5.349, 3.89, 12.56], [6.192, 6.331, 9.859], [7.614, 9.294, 12.154], [6.15, 9.936, 8.289], [1.002, 10.329, 8.137], [5.789, 3.537, 11.029], [3.392, 6.002, 7.519], [3.493, 7.612, 7.796], [6.403, 7.162, 13.24], [0.441, 7.893, 5.842], [5.853, 1.203, 6.327], [0.282, 7.858, 7.484], [1.754, 5.787, 7.586], [6.083, 5.442, 6.784], [7.413, 7.107, 10.662], [5.417, 0.196, 10.674], [0.398, 6.431, 8.294], [9.341, 2.633, 6.266], [6.389, 4.802, 10.303], [4.28, 3.163, 10.416], [2.081, 8.043, 5.571], [0.166, 2.857, 7.168], [4.703, 9.292, 6.161], [3.129, 4.133, 9.802], [6.062, 10.117, 6.673], [10.09, 9.16, 5.261], [2.555, 0.646, 15.153], [6.029, 2.026, 8.788], [5.957, 6.597, 14.773], [9.2, 10.286, 6.037], [0.982, 9.415, 9.517], [1.642, 3.616, 9.392], [1.646, 9.372, 11.001], [9.614, 5.577, 7.699], [9.322, 1.517, 12.026], [4.797, 2.738, 13.56], [9.708, 2.576, 9.675], [6.267, 6.156, 8.228], [0.621, 9.566, 12.182], [4.55, 5.86, 6.318], [2.884, 10.401, 11.087], [10.116, 6.56, 5.331], [7.469, 5.895, 6.011], [5.995, 3.833, 6.788], [8.076, 2.392, 7.246], [6.37, 0.533, 9.453], [4.487, 9.292, 12.833], [9.087, 5.544, 6.122], [8.548, 1.882, 10.607], [3.85, 4.76, 8.489], [2.258, 7.795, 11.291], [1.877, 0.015, 17.894], [4.854, 6.967, 10.464], [1.52, 6.324, 11.14], [6.465, 2.39, 7.27], [7.161, 2.618, 11.113], [0.474, 6.436, 9.895], [7.567, 7.702, 12.17], [8.945, 7.203, 12.883], [8.191, 0.437, 19.559], [4.675, 0.476, 21.729], [8.167, 1.738, 23.308], [0.912, 2.368, 13.989], [1.078, 5.472, 19.557], [3.068, 3.635, 17.93], [6.413, 2.889, 23.737], [6.383, 4.497, 20.024], [6.247, 8.611, 18.061], [9.913, 4.323, 22.206], [9.197, 1.985, 19.007], [4.674, 5.725, 21.724], [9.92, 0.447, 23.682], [1.163, 0.481, 21.725], [4.669, 6.985, 23.305], [6.817, 5.293, 15.087], [9.92, 6.072, 18.179], [9.922, 8.138, 23.735], [8.17, 8.454, 21.922], [4.672, 8.452, 21.917], [7.934, 9.847, 17.77], [9.818, 4.628, 20.179], [4.668, 1.738, 23.308], [6.436, 1.577, 19.597], [4.869, 5.979, 19.618], [5.865, 7.532, 16.14], [6.037, 3.085, 18.362], [4.987, 10.212, 17.708], [1.164, 1.738, 23.307], [3.008, 9.753, 20.133], [1.164, 3.205, 21.916], [1.166, 6.988, 23.302], [10.206, 0.868, 16.674], [4.334, 6.46, 14.42], [7.671, 3.561, 15.69], [6.423, 0.447, 23.68], [4.666, 3.199, 21.913], [2.916, 5.696, 23.667], [9.92, 9.575, 22.209], [8.162, 5.731, 21.725], [2.915, 4.318, 22.203], [8.164, 3.204, 21.918], [1.158, 5.729, 21.722], [4.749, 4.87, 17.966], [3.055, 4.932, 19.964], [6.881, 6.965, 19.145], [1.161, 9.32, 19.298], [6.312, 9.587, 19.954], [2.917, 8.136, 23.733], [8.586, 1.751, 14.681], [4.566, 0.473, 19.597], [1.228, 3.533, 18.79], [6.417, 5.696, 23.681], [10.381, 6.486, 15.344], [6.417, 8.137, 23.739], [1.173, 9.95, 16.159], [6.422, 9.571, 22.211], [8.175, 0.48, 21.727], [10.416, 2.61, 17.567], [8.207, 5.45, 19.257], [6.415, 4.322, 22.208], [4.604, 2.633, 16.909], [9.914, 2.889, 23.735], [2.917, 0.446, 23.676], [8.168, 6.985, 23.309], [2.916, 2.887, 23.733], [2.08, 8.096, 16.04], [9.841, 9.74, 20.072], [1.169, 8.455, 21.911], [9.913, 5.697, 23.677], [2.92, 9.571, 22.208], [1.485, 7.388, 19.19], [9.329, 9.94, 12.925], [6.884, 10.172, 15.318], [3.696, 6.929, 16.558], [2.129, 5.643, 17.334], [9.567, 3.694, 16.201], [0.072, 8.668, 17.457], [9.687, 2.575, 13.585], [3.961, 2.338, 19.262], [5.403, 0.939, 16.014], [0.605, 6.98, 16.998], [7.173, 1.983, 16.925], [5.987, 2.469, 14.605], [1.844, 2.828, 16.433], [4.288, 7.348, 12.389], [9.943, 5.955, 13.708], [9.077, 4.29, 13.6], [4.441, 7.567, 18.469], [3.408, 3.119, 14.312], [9.698, 9.697, 14.935], [8.445, 0.123, 16.011], [7.517, 4.38, 17.703]]}, "structure_after_r2SCAN": {"cell_angstrom": [10.5, 10.5, 29.0], "elements": "O O Si O O O O Si Si O O Si O O O Si O O Si Si Si O O Si O O O Si O O Si Si O O O O O Si Si O O O Si Si O O Si O O Si O O O O O O O O O Si O Si Si O O O O Si Si O O Si O Hf O Hf O Hf Hf O O Hf Hf O O O O Hf O O O O O O O Hf O Hf O Hf O Hf O O Hf O O Hf O O O Hf O Hf O O O O O Hf O O O Hf O O O O Hf Hf O Hf Hf Hf O O O Hf O O O O O Hf O In O In O O O Ti O In Ti O O O In Ti O O O O Ti O", "tags": "0111010001010011100100100000110011000100101011101110101000011010111101111122111211212222112221121111121221112222222211111211121212211212222112221111111111111111111111", "positions_angstrom": [[2.293, 9.936, 7.237], [7.986, 0.59, 9.777], [2.243, 2.258, 14.788], [2.752, 5.288, 10.88], [10.026, 10.475, 7.442], [0.863, 5.884, 12.503], [7.614, 9.796, 6.134], [3.198, 8.731, 6.643], [0.568, 2.601, 8.71], [4.43, 1.438, 12.65], [9.346, 1.275, 5.345], [4.331, 0.058, 11.821], [1.461, 1.271, 8.718], [9.196, 4.045, 5.477], [5.357, 3.95, 12.468], [6.212, 6.322, 9.839], [7.628, 9.319, 12.004], [6.15, 9.936, 8.289], [1.002, 10.329, 8.137], [5.809, 3.537, 10.963], [3.392, 6.002, 7.519], [3.493, 7.612, 7.796], [6.422, 7.199, 13.117], [0.441, 7.893, 5.842], [5.853, 1.203, 6.327], [0.282, 7.858, 7.484], [1.754, 5.787, 7.586], [6.083, 5.442, 6.784], [7.448, 7.102, 10.577], [5.462, 0.195, 10.67], [0.398, 6.431, 8.294], [9.341, 2.633, 6.266], [6.43, 4.782, 10.23], [4.292, 3.15, 10.372], [2.081, 8.043, 5.571], [0.166, 2.857, 7.168], [4.703, 9.292, 6.161], [3.131, 4.121, 9.793], [6.062, 10.117, 6.673], [10.09, 9.16, 5.261], [2.58, 0.684, 14.967], [6.029, 2.026, 8.788], [6.0, 6.624, 14.644], [9.2, 10.286, 6.037], [0.98, 9.408, 9.502], [1.644, 3.611, 9.389], [1.671, 9.377, 10.974], [9.614, 5.577, 7.699], [9.366, 1.496, 11.923], [4.808, 2.792, 13.454], [9.699, 2.624, 9.638], [6.267, 6.156, 8.228], [0.668, 9.606, 12.165], [4.55, 5.86, 6.318], [2.926, 10.385, 11.005], [10.116, 6.56, 5.331], [7.469, 5.895, 6.011], [5.995, 3.833, 6.788], [8.076, 2.392, 7.246], [6.388, 0.534, 9.441], [4.494, 9.314, 12.8], [9.087, 5.544, 6.122], [8.554, 1.892, 10.55], [3.85, 4.76, 8.489], [2.264, 7.794, 11.259], [1.842, 0.09, 17.71], [4.873, 6.953, 10.437], [1.531, 6.322, 11.12], [6.465, 2.39, 7.27], [7.173, 2.608, 11.085], [0.47, 6.43, 9.89], [7.593, 7.73, 12.065], [8.978, 7.255, 12.777], [8.194, 0.442, 19.362], [4.679, 0.479, 21.505], [8.171, 1.74, 23.084], [0.961, 2.414, 13.786], [1.09, 5.477, 19.346], [3.088, 3.653, 17.724], [6.417, 2.892, 23.512], [6.392, 4.499, 19.808], [6.264, 8.62, 17.866], [9.917, 4.326, 21.981], [9.2, 1.975, 18.795], [4.678, 5.728, 21.499], [9.924, 0.45, 23.458], [1.168, 0.484, 21.5], [4.673, 6.988, 23.081], [6.865, 5.32, 14.911], [9.907, 6.09, 17.981], [9.926, 8.141, 23.511], [8.174, 8.456, 21.697], [4.676, 8.455, 21.692], [7.938, 9.858, 17.576], [9.828, 4.618, 19.95], [4.672, 1.74, 23.084], [6.438, 1.58, 19.396], [4.894, 5.993, 19.41], [5.93, 7.572, 15.982], [6.044, 3.08, 18.166], [4.997, 10.214, 17.502], [1.168, 1.741, 23.082], [3.02, 9.749, 19.91], [1.168, 3.208, 21.691], [1.17, 6.991, 23.077], [10.22, 0.914, 16.446], [4.37, 6.469, 14.317], [7.686, 3.577, 15.523], [6.428, 0.45, 23.455], [4.671, 3.202, 21.689], [2.92, 5.699, 23.443], [9.924, 9.578, 21.984], [8.167, 5.734, 21.5], [2.919, 4.321, 21.978], [8.168, 3.207, 21.693], [1.162, 5.732, 21.497], [4.767, 4.889, 17.761], [3.069, 4.95, 19.738], [6.887, 6.966, 18.931], [1.168, 9.353, 19.107], [6.309, 9.59, 19.746], [2.921, 8.138, 23.509], [8.592, 1.761, 14.496], [4.574, 0.477, 19.39], [1.252, 3.543, 18.594], [6.422, 5.699, 23.457], [10.348, 6.512, 15.218], [6.421, 8.14, 23.514], [1.176, 9.99, 15.972], [6.427, 9.574, 21.986], [8.179, 0.483, 21.502], [10.435, 2.628, 17.38], [8.216, 5.458, 19.064], [6.42, 4.325, 21.983], [4.619, 2.656, 16.695], [9.919, 2.892, 23.511], [2.921, 0.449, 23.451], [8.173, 6.988, 23.085], [2.92, 2.89, 23.509], [2.084, 8.137, 15.885], [9.835, 9.741, 19.853], [1.173, 8.458, 21.687], [9.918, 5.7, 23.453], [2.924, 9.574, 21.984], [1.463, 7.408, 18.94], [9.327, 9.953, 12.823], [6.904, 10.196, 15.098], [3.686, 6.948, 16.402], [2.131, 5.65, 17.145], [9.596, 3.69, 15.986], [0.066, 8.722, 17.272], [9.715, 2.607, 13.454], [3.978, 2.341, 19.044], [5.391, 0.932, 15.815], [0.611, 7.034, 16.866], [7.183, 1.972, 16.735], [6.023, 2.498, 14.451], [1.848, 2.849, 16.247], [4.282, 7.371, 12.335], [9.919, 5.959, 13.616], [9.051, 4.299, 13.439], [4.451, 7.591, 18.282], [3.422, 3.202, 14.182], [9.698, 9.681, 14.814], [8.436, 0.145, 15.85], [7.535, 4.376, 17.501]]}, "run_times": ["melt and quench of 2 cells with the learned potential PET-MAD, 64 runs (166 atoms): 2,006 to 6,057 s each on 4 vCPUs (AMD EPYC, Intel Xeon).", "r²SCAN relaxation, 127 runs (166 atoms): 87 to 971 s each on 16 vCPUs (AMD EPYC, Intel Xeon).", "HSE06 single point, 4 runs (166 atoms): 554 to 1,938 s each on 16 vCPUs (AMD EPYC, Intel Xeon)."]}